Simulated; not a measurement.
{"subject": "Segregation of Ti in place of Ru to the metastable form of the coincidence interface of RuAl(110) with O-terminated α-quartz SiO2(0001)", "series": ["Guests in place of Ru at the metastable form of the coincidence interface of RuAl(110) with O-terminated α-quartz SiO2(0001), in which the guest changes", "Ti in place of Ru at the interfaces of RuAl (CsCl type), in which the other material or the faces that meet changes"], "method": "Plane-wave PAW r²SCAN, at a cutoff of 540 eV, with no spin–orbit coupling, zero-point energy or entropy. The periodic cell has 234 sites and one guest for every 1.26 nm² of the interface, 8.4 Å from its images. Its size is fixed, and its second interface, whose atoms are held, is 13.8 Å away across the RuAl. The learned potential PET-MAD proposed forms at the interface from 67 starts. r²SCAN relaxed 7 of those forms, mostly the likeliest to be lowest. The perfect crystal, in a cell of 128 sites, was searched likewise. Throughout, the perfect crystal included, the guest replaces one Ru atom. It may prefer another sort of site, which isn't compared here. A guest beside a vacancy wasn't tried, and a large one may lie lower there. Nor was it tried on the sites of the SiO2 or inside that, where it may lie lower. Relaxations ran to 0.015 eV/Å, looser than the program's default, on 3 k-points with a Gaussian smearing of 0.25 eV. Each energy is a single point on 19 k-points, at a smearing of 0.15 eV, with a search for lower electronic states, extrapolated to no smearing. In those the program solves a few k-points and interpolates to the rest, which isn't its default, and the search's trials take a coarser mesh. The other cells' meshes are about as dense. The other methods are such single points on r²SCAN's lowest structures, scaled to their own volume of RuAl: PBEsol (510 eV, lengths × 0.9975) and RPBE (510 eV, lengths × 1.0131). Neighbours are an element's atoms up to 1.25 times as far as its nearest. A segregation energy is a form's energy less that of the guest's lowest form in the perfect crystal, so a negative one means that the interface binds it. Whether the guest would dissolve or precipitate isn't tested.", "known_errors": "In our tests on 6 cases at interfaces, twice the area moved the lowest segregation energy by 0.04 eV on average (8% of the mean size, and at most 0.11 eV), and the change in the work of separation by 0.07 eV on average (8% of the mean size, and at most 0.18 eV). Harder searches on other potentials found a form over 0.05 eV lower, in the bulk or at the interface, in none of 20 random cases, and on the faces in 4 of 20. None of those tests had a compound wire or SiO2. ", "lab_check": "Too few measurements could be compared to pass or fail our segregation energies at interfaces. Against the only one, a loosely measured enthalpy at Al's interface with Al₂O₃, r²SCAN bound the guest too weakly, by 57% of the measured size.", "clean_interface": {"method": "r²SCAN", "surface_cells_of_wire_and_partner": [10, 6], "angle_between_their_shortest_lattice_vectors_deg": 0.0, "wire_strain_percent": 0, "partner_principal_strains_percent": [1.1, -1.0], "wire_thickness_A": 13.8, "partner_thickness_A": 10.8, "wire_atoms_in_a_full_layer": 20, "wire_atoms_added_at_the_interface": 12, "wires_outer_layers": [{"atoms": 12, "spacing_from_the_partners_first_layer_A": 1.1}], "pairs_across_the_interface": {"Al-O": {"shortest_A": 1.73, "within_2.24_A": {"pairs_per_nm2": 11.9, "mean_A": 1.87}}, "Al-Si": {"shortest_A": 2.62, "within_2.78_A": {"pairs_per_nm2": 0.8, "mean_A": 2.62}}, "Ru-O": {"shortest_A": 2.02, "within_2.54_A": {"pairs_per_nm2": 5.6, "mean_A": 2.19}}, "Ru-Si": {"shortest_A": 2.67, "within_3.08_A": {"pairs_per_nm2": 1.6, "mean_A": 2.83}}}, "work_of_separation_J_m2": 5.75, "parted_face": "The faces keep the interface's own arrangement or number of atoms, so they aren't both perfect.", "work_of_adhesion_against_a_perfect_face_J_m2": 5.1, "work_of_parting_one_layer_within_the_wire_J_m2": 2.83, "bonds_that_the_partners_bare_face_formed_A": {"O-O": [1.45, 1.61, 1.61, 1.62, 1.62]}, "partner": "Every layer of it has distorted, by 0.16 to 1.11 Å.", "doubts": ["Some of these results are doubtful; see the notes after them."], "found_by": "learned potentials' searches over translations and the number of the wire's formula units, with the lowest forms relaxed in r²SCAN. The orientation and termination were chosen, and the interface was kept sharp.", "antisites": "The clean interface already has Ru on sites of the crystal's Al (0.5 to 2.6 Å from the plane). Sites here are named by their atoms in the clean cell. So a guest or vacancy in such an atom's place is really on the other sublattice, and its binding includes that antisite's removal, while the other element in its place restores the crystal's order.", "notes_on_the_results": {"doubts": ["It has an electronic state 0.21 eV a cell below the one in which it was relaxed."]}}, "doubts": ["Some of these results are doubtful; see the notes after them."], "in_the_perfect_crystal": [{"form": "in place of Ru", "r²SCAN": {"site_without_the_guest": {"neighbours": "8 Al at a mean 2.58 Å and 6 Ru at a mean 2.98 Å", "Voronoi_volume_A3": 13.3}, "guest_to_neighbours_A": {"Al": [2.74, 2.74, 2.74, 2.74, 2.74, 2.74, 2.74, 2.74], "Ru": [2.85, 2.85, 2.85, 2.85, 2.86, 2.86]}, "guest_Voronoi_volume_A3": 14.4, "largest_move_of_the_host_A": 0.15, "guest_Bader_charge_e": 1.24, "guest_Hirshfeld_moment_muB": 0.0}, "PBEsol": {"guest_Hirshfeld_moment_muB": 0.0}, "RPBE": {"guest_Hirshfeld_moment_muB": 0.0}}], "at_the_interface": [{"form": "in place of Ru, 0.5 Å from the plane", "such_places_per_nm2": 0.79, "r²SCAN": {"site_without_the_guest": {"neighbours": "2 O at a mean 2.17 Å and 4 Ru at a mean 2.54 Å", "Voronoi_volume_A3": 14.7}, "guest_to_neighbours_A": {"O": [1.95, 2.04], "Ru": [2.46, 2.56, 2.62, 2.81]}, "guest_Voronoi_volume_A3": 14.3, "largest_move_of_the_host_A": 0.18, "guest_Bader_charge_e": 1.67, "guest_Hirshfeld_moment_muB": 0.01, "segregation_energy_eV": -3.6}, "PBEsol": {"guest_Hirshfeld_moment_muB": 0.0}, "RPBE": {"guest_Hirshfeld_moment_muB": 0.0}}, {"form": "off its site, 0.7 Å from the plane, with one Ru site left empty 2.6 Å away", "such_places_per_nm2": 0.79, "r²SCAN": {"site_without_the_guest": {"neighbours": "2 O at a mean 2.29 Å, 2 Ru at a mean 2.50 Å, 5 Al at a mean 2.72 Å and 1 Si at a mean 2.67 Å", "Voronoi_volume_A3": 13.7}, "guest_off_that_site_A": 2.62, "guest_to_neighbours_A": {"O": [2.16, 2.19], "Ru": [2.33, 2.45], "Al": [2.75, 2.83, 3.11, 3.19], "Si": [2.81]}, "guest_Voronoi_volume_A3": 16.2, "largest_move_of_the_host_A": 0.77, "guest_Bader_charge_e": 1.49, "guest_Hirshfeld_moment_muB": 0.03, "segregation_energy_eV": -2.99}}, {"form": "in place of Ru, 0.8 Å from the plane (the roomiest site)", "such_places_per_nm2": 0.79, "r²SCAN": {"site_without_the_guest": {"neighbours": "1 O at a mean 2.20 Å, 4 Ru at a mean 2.50 Å and 3 Al at a mean 2.84 Å", "Voronoi_volume_A3": 16.4}, "guest_off_that_site_A": 0.35, "guest_to_neighbours_A": {"O": [2.02], "Ru": [2.33, 2.43, 2.59]}, "guest_Voronoi_volume_A3": 16.3, "largest_move_of_the_host_A": 0.17, "guest_Bader_charge_e": 1.46, "guest_Hirshfeld_moment_muB": 0.07, "segregation_energy_eV": -2.98}}, {"form": "in place of Ru, 2.6 Å from the plane", "such_places_per_nm2": 0.79, "r²SCAN": {"site_without_the_guest": {"neighbours": "6 Ru at a mean 2.60 Å, 6 Al at a mean 2.87 Å and 2 O at a mean 3.57 Å", "Voronoi_volume_A3": 14.3}, "guest_to_neighbours_A": {"Ru": [2.47, 2.52, 2.59, 2.6, 2.61, 2.78], "Al": [2.91, 2.91, 2.93, 2.94, 2.98, 3.18], "O": [3.24, 4.03]}, "guest_Voronoi_volume_A3": 15.4, "largest_move_of_the_host_A": 0.57, "guest_Bader_charge_e": 1.44, "guest_Hirshfeld_moment_muB": 0.01, "segregation_energy_eV": -2.47}}, {"form": "in place of Ru, 0.6 Å from the plane", "such_places_per_nm2": 0.79, "r²SCAN": {"site_without_the_guest": {"neighbours": "1 O at a mean 2.17 Å, 4 Ru at a mean 2.65 Å and 4 Al at a mean 2.80 Å", "Voronoi_volume_A3": 15.6}, "guest_off_that_site_A": 0.47, "guest_to_neighbours_A": {"O": [1.99], "Ru": [2.14, 2.5], "Al": [2.68, 3.0, 3.11]}, "guest_Voronoi_volume_A3": 16.1, "largest_move_of_the_host_A": 0.25, "guest_Bader_charge_e": 1.36, "guest_Hirshfeld_moment_muB": 0.14, "segregation_energy_eV": -1.89}}, {"form": "in place of Ru, 0.7 Å from the plane", "such_places_per_nm2": 0.79, "r²SCAN": {"site_without_the_guest": {"neighbours": "1 O at a mean 2.02 Å, 5 Ru at a mean 2.66 Å and 3 Al at a mean 2.79 Å", "Voronoi_volume_A3": 14.8}, "guest_to_neighbours_A": {"O": [1.95], "Ru": [2.25, 2.67]}, "guest_Voronoi_volume_A3": 15.7, "largest_move_of_the_host_A": 0.4, "guest_Bader_charge_e": 1.43, "guest_Hirshfeld_moment_muB": 0.1, "segregation_energy_eV": -1.82}}, {"form": "in place of Ru, 2.5 Å from the plane (the tightest site)", "such_places_per_nm2": 0.79, "r²SCAN": {"site_without_the_guest": {"neighbours": "7 Al at a mean 2.60 Å and 6 Ru at a mean 2.94 Å", "Voronoi_volume_A3": 13.6}, "guest_to_neighbours_A": {"Ru": [2.29, 2.53], "Al": [2.66, 2.71, 2.72, 2.76, 2.78, 2.8, 2.85]}, "guest_Voronoi_volume_A3": 14.4, "largest_move_of_the_host_A": 0.43, "guest_Bader_charge_e": 1.27, "guest_Hirshfeld_moment_muB": 0.05, "segregation_energy_eV": -0.26}}], "lowest_form": {"segregation_energy_eV": {"r²SCAN": -3.6, "PBEsol": -3.6, "RPBE": -3.43}, "agreement": "The methods agree on the sign. In r²SCAN, PBEsol and RPBE the interface binds the guest. They span 0.17 eV, or 5% of the largest."}, "cohesion": {"method": "The cell is parted between its two materials by 13 Å of vacuum, with a dipole correction, and relaxed. The change in the work of separation is the guest's energy on the faces less that in its lowest form at the interface (Rice and Wang's measure), so a positive one strengthens it and a negative one embrittles it. This is ideal brittle parting, with no plasticity, and it matters only as far as the guest gathers there. r²SCAN relaxed 3 of the potential's forms on the faces. The two materials stay joined at the cell's second interface.", "lab_check": "This sort missed its lab check, of the sign of a guest's effect on adhesion. With the guest in the lowest form that counted on either face, r²SCAN (in some cases r²SCAN+rVV10) had the right sign in 12 of 13 cases where it lowers a measured adhesion, and in 6 of 11 where it raises one (3 of 11 before we found values on oxides' faces unsound, and stopped counting them). With the guest kept on the wire's face those were 9 of 13 and 9 of 11. Most of the measurements are loose, and a bare face can be far more reactive than a real one.", "doubts": ["The bare oxygen-rich face is far more reactive than a real one, and the lowest way of pairing its oxygens wasn't searched for.", "Some of these results are doubtful; see the notes after them."], "with_the_guest_on_the_face_of_the_wire": {"form": "in place of Ru, in the outermost plane of the face of RuAl", "r²SCAN": {"site_without_the_guest": {"neighbours": "4 Ru at a mean 2.53 Å and 4 Al at a mean 2.92 Å"}, "guest_to_neighbours_A": {"Ru": [2.4, 2.46, 2.61, 2.62], "Al": [2.83, 2.93, 3.02, 3.04]}, "largest_move_of_the_host_A": 0.13, "guest_Bader_charge_e": 1.3, "guest_Hirshfeld_moment_muB": 0.07, "change_in_work_function_eV": -0.06, "segregation_energy_eV": -2.29}, "PBEsol": {"guest_Hirshfeld_moment_muB": 0.0}, "RPBE": {"guest_Hirshfeld_moment_muB": 0.01}, "change_in_work_of_separation_eV_per_guest": {"r²SCAN": 1.31, "PBEsol": 1.07, "RPBE": 1.2}, "at_this_coverage": {"r²SCAN": {"J_m2": 0.17, "percent_of_the_clean_work": 2.9}}, "agreement": "The methods agree on the sign. In r²SCAN, PBEsol and RPBE it raises the work of this parting, which may not be the easiest. They span 0.24 eV, or 18% of the largest."}, "with_the_guest_on_the_face_of_the_other_material": "No value is given. That parting may be the easier one.", "notes_on_the_results": {"doubts": ["In r²SCAN, PBEsol and RPBE, on the faces, the cell without the guest is magnetic, and the guest can change its moments.", "The clean RuAl parts more easily within itself, so this isn't where the joint would break, and its own atoms may also gain by staying on the other face.", "So its faces are metastable, and the value of a guest that disturbs them is unsure by up to about 2.1 eV."]}}, "structure": {"about": "The lowest form at the interface, relaxed in r²SCAN, in Å, from the guest outwards. The interface is normal to z.", "cell": [[0.0, 8.436, 0.0], [-14.914, 0.0, 0.0], [-0.378, -0.368, 24.604]], "atoms": "Ti 0.00 0.00 0.00; O 0.17 -1.57 1.14; O 1.56 0.61 1.16; Ru -1.63 1.83 -0.22; Ru 1.33 -0.19 -2.17; Ru -1.69 -0.18 -2.00; Ru 1.44 -2.39 -0.30; Al 2.83 0.56 -0.22; Al -0.03 1.90 -2.19; Al -0.28 -2.27 -2.21; Si -0.63 -2.56 2.14; Al -3.36 -0.65 -0.02; Si 2.27 1.74 2.10; O -1.68 -1.65 2.98; O -2.22 0.91 2.99; Ru -0.18 3.93 -0.38; O 1.21 2.82 2.62; O -1.43 -3.60 1.22; O 3.33 2.20 0.94; Ru 2.84 2.06 -2.23; O -2.92 2.84 1.16; Si -1.65 -0.33 3.89; Al -0.20 -0.17 -4.28; Ru 3.73 -2.14 -0.31; Al -3.23 1.84 -2.22; Si -3.40 1.66 2.16; Al 2.83 -2.27 -2.50; O -0.13 -0.06 4.41; O -4.23 0.56 1.23; O -3.82 -2.24 0.93; Al -3.17 -2.25 -2.31; O 0.41 -3.23 3.19; O 3.08 1.13 3.34; Ru 4.31 -0.20 -2.07; Ru 1.41 4.06 -2.17; O 3.74 -1.38 2.79; Ru -1.77 3.99 -2.17; Ru 1.35 1.93 -4.29; Al -2.94 -3.98 0.25; Ru -1.65 1.96 -4.25; Ru 1.29 -2.30 -4.35; Ru -1.66 -2.30 -4.30; Al 2.84 -0.18 -4.33; Ru -4.80 -0.19 -2.08; Al 3.76 3.67 0.05; Al -3.14 -0.18 -4.26; Si 3.56 -0.29 3.96; O 2.39 -0.78 4.95; Si 1.03 3.88 3.85; O 3.98 -3.65 1.42; Si 0.93 -0.49 5.57; Al -5.64 0.82 -0.01; Si 4.80 -2.43 2.13; O -2.58 -0.61 5.18; Al -0.17 4.03 -4.34; O -4.34 2.45 3.22; Al 5.93 -0.28 -0.06; O 5.64 -1.74 0.93; O 0.02 3.31 4.99; Si -5.10 -2.59 1.96; O 6.13 0.92 1.19; O -4.40 -3.31 3.23; Ru -4.52 4.03 -2.03; O -2.44 3.90 4.42; Ru 4.34 1.94 -4.29; Al 5.76 1.87 -2.16; Ru 4.47 4.11 -2.23; Ru 1.32 -0.16 -6.41; Ru 4.36 -2.26 -4.38; O 0.50 -1.87 6.29; O 2.48 4.10 4.52; O -5.94 -1.32 2.52; Ru -1.66 -0.18 -6.40; Ru -4.63 1.93 -4.32; Al 2.88 4.06 -4.40; Al 5.87 -2.18 -2.25; Al -0.19 1.93 -6.42; Ru -4.66 -2.28 -4.31; O 1.02 0.72 6.64; Al -3.18 4.05 -4.40; O -5.03 0.02 4.59; Al -0.17 -2.28 -6.44; O 4.96 -0.07 4.72; Si -1.43 3.59 5.64; Si -4.01 3.81 4.05; Al -6.14 2.07 -2.37; O -6.50 2.20 0.84; Al -6.13 -2.40 -2.19; Si -4.06 -0.43 5.78; O -1.95 2.29 6.45; O -6.10 -3.57 1.22; Al 5.84 -0.17 -4.26; O 5.72 -2.97 3.33; Al 2.84 1.94 -6.41; Al -6.21 3.83 -0.17; Al -3.12 1.94 -6.40; Si -6.36 -0.33 3.75; O 3.16 2.22 6.30; Al 2.81 -2.27 -6.46; Al -3.14 -2.29 -6.42; Al -6.14 -0.16 -4.38; Si 3.60 3.60 5.58; O 6.48 3.10 2.57; Si 7.20 1.81 1.94; O -6.96 1.02 3.13; Ru 1.32 4.03 -6.43; O -1.40 -3.60 6.68; Ru 7.44 -0.14 -2.07; Ru 4.32 -0.15 -6.41; O 5.01 3.39 4.81; Ru -1.65 4.05 -6.45; Si -0.46 -2.51 7.42; Si 2.08 1.67 7.40; Ru -4.62 -0.17 -6.43; O -4.01 0.70 6.94; O -4.60 -1.81 6.42; O -4.85 3.71 5.41; O -1.34 -1.32 8.05; Si 6.18 4.02 3.87; Si -2.97 1.75 7.59; Si 6.13 -0.66 5.65; Al 5.82 4.06 -4.44; Al -6.13 4.05 -4.27; Ru 7.15 4.05 -2.16; O 3.71 -3.70 6.72; Al -0.19 -0.16 -8.55; Ru 7.26 1.94 -4.31; O 1.33 2.93 8.06; O 5.68 -2.05 6.31; Ru 4.32 4.05 -6.49; Ru 7.32 -2.28 -4.31; Ru 1.36 1.92 -8.52; Ru -1.65 1.95 -8.52; O -7.45 -0.95 4.78; Al 5.81 1.95 -6.46; Ru -4.66 4.05 -6.44; Ru 1.31 -2.26 -8.55; Al 5.83 -2.27 -6.44; Ru -1.63 -2.28 -8.55; O 3.79 -1.42 8.06; Al 2.84 -0.18 -8.56; O 2.76 0.85 8.60; Al -6.15 1.93 -6.40; Al -3.11 -0.17 -8.53; O -2.14 1.04 8.77; Si 4.66 -2.61 7.44; Al -6.13 -2.27 -6.43; O 0.35 -3.22 8.62; O 6.39 0.40 6.84; Si -6.39 3.75 5.88; Si -1.57 -0.36 9.32; Al -0.14 4.04 -8.56; O -3.83 2.95 8.23; O -6.80 2.28 6.38; Si -5.47 -2.45 7.62; O -7.36 -4.23 4.69; Ru 7.28 -0.17 -6.44; Ru 4.28 1.95 -8.55; Ru 4.33 -2.28 -8.55; Ru -4.64 1.94 -8.48; Al 2.79 4.07 -8.57; Si 3.47 -0.42 9.29; Ru -4.63 -2.27 -8.53; Al -3.16 4.06 -8.56; Si 0.94 3.87 9.30; O -6.45 -3.62 7.09; O -0.27 -0.07 10.25; O -4.45 -3.01 8.74; Al 5.77 -0.16 -8.54; Si 7.16 1.64 7.50; O 6.15 2.75 8.07; Al -6.13 -0.17 -8.55; Ru 7.31 4.05 -6.45; O -6.41 -1.35 8.30; O -2.66 -1.09 10.28; Al -0.06 1.97 -10.55; O -0.11 3.10 10.28; O 5.48 -3.26 8.65; Ru 1.32 -0.17 -10.67; O 2.57 -1.20 10.43; Ru -1.67 -0.08 -10.80; Al -0.16 -2.28 -10.70; Si -3.95 4.06 9.39; Al 5.83 4.05 -8.59; O -6.84 1.16 8.76; O 4.74 0.13 10.14; Al 2.80 -2.27 -10.60; Al -3.24 1.99 -10.53; Al 2.82 1.94 -10.69; Al -3.08 -2.27 -10.60; Al -6.13 4.06 -8.56; O 2.15 -4.13 10.32; Ru 7.29 1.93 -8.54; Ru 7.28 -2.27 -8.54; O -2.64 -4.24 10.32; Si -6.53 -0.25 9.45; Ru -1.64 4.03 -10.68; Ru 1.34 4.06 -10.72; Ru 4.34 -0.18 -10.75; Ru -4.58 -0.20 -10.65; Si 5.99 3.79 9.30; O -5.24 -0.18 10.46; Ru 0.64 1.58 11.75; O 4.93 3.20 10.38; Al -0.41 -0.81 11.89; Ru 1.20 -2.69 11.81; Ru 4.28 4.07 -10.68; Al 2.38 -0.24 11.97; Al 5.74 1.97 -10.60; Al -3.71 -0.55 11.65; O -5.00 3.58 10.59; Ru -2.17 -2.63 11.83; Al -6.08 1.92 -10.56; Al 5.83 -2.28 -10.66; Ru -2.04 1.44 12.14; Ru -4.68 4.11 -10.71; Al -6.19 -2.23 -10.58; Al -0.57 3.86 11.88; Ru 4.14 1.56 11.76; Al 2.45 3.43 11.89; Ru 3.85 -2.55 11.92; O 7.23 -0.64 10.56; Al 5.51 -0.63 11.63; Ru 7.25 -0.14 -10.67; Al -3.44 3.56 11.93; Ru -5.03 1.59 11.96; Ru -5.05 -2.75 12.05; O -7.59 -4.28 10.16; Ru 7.34 4.01 -10.74; Al -6.46 -0.57 12.06; Al 5.35 3.85 12.01; Al -6.59 3.62 11.59; Ru 6.94 1.55 12.05; Ru 6.99 -2.66 11.86"}, "notes_on_the_results": {"doubts": ["The clean interface is only metastable. ", "In r²SCAN and RPBE, at the interface, the cell without the guest is magnetic, which may be an artefact."]}, "run_times": ["relaxations with the learned potential PET-MAD, which propose the guest's sites, 3 runs (128 to 234 atoms): 54 to 1,045 s each on 16 vCPUs (AMD EPYC, Intel Xeon).", "r²SCAN relaxation, 2 runs (128 atoms): 159 to 233 s each on 8 vCPUs (AMD EPYC, Intel Xeon).", "r²SCAN single point, with a search for lower electronic states, in the DFT code, 9 runs (128 to 234 atoms): 33 to 223 s each on one H100.", "r²SCAN single point, with a search for lower electronic states, in the DFT code (128 atoms): 427 s on 16 vCPUs (AMD EPYC).", "PBEsol stresses of the perfect crystal, for its lattice, in the DFT code (2 atoms): 5 s on 16 vCPUs (AMD EPYC).", "PBEsol single point, with a search for lower electronic states, in the DFT code (128 atoms): 101 s on 16 vCPUs (AMD EPYC).", "PBEsol single point, with a search for lower electronic states, in the DFT code, 3 runs (128 to 234 atoms): 25 to 109 s each on one H200.", "RPBE stresses of the perfect crystal, for its lattice, in the DFT code (2 atoms): 5 s on 16 vCPUs (AMD EPYC).", "RPBE single point, with a search for lower electronic states, in the DFT code (128 atoms): 548 s on 16 vCPUs (Intel Xeon).", "RPBE single point, with a search for lower electronic states, in the DFT code, 3 runs (128 to 234 atoms): 24 to 135 s each on one H200.", "r²SCAN relaxation, 11 runs (234 atoms): 390 to 995 s each on 16 vCPUs (AMD EPYC, Intel Xeon).", "r²SCAN single point, with a search for lower electronic states, in the DFT code, 2 runs (234 atoms): 211 to 313 s each on one H200.", "PBEsol single point, with a search for lower electronic states, in the DFT code, 2 runs (234 atoms): 69 to 107 s each on one H100.", "RPBE single point, with a search for lower electronic states, in the DFT code, 2 runs (234 atoms): 80 to 157 s each on one H100.", "r²SCAN relaxation (234 atoms): 61 s on one H200.", "r²SCAN relaxation, 4 runs (234 atoms): 48 to 67 s each on one H100."]}